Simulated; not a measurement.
{"formula": "Ti3V3Pt2", "space_group": "R32", "property": "orbital make-up of the electronic states", "method": {"name": "r²SCAN, with Löwdin's projections of the states", "program": "our DFT code", "known_error": "In our tests on 61 crystals, our DFT code and VASP agreed within 0.05 eV on a centre and 1 point on a share nine times in ten, but another choice of orbitals often changes a share by 10 to 60% of itself, and typically moves a centre by 0.1 eV, or by 0.3 for an early metal's d and 0.7 for a metal's p."}, "notes": ["Our DFT code projects the states on free atoms' orbitals, made orthogonal by Löwdin's method, and our own script averages over energy, so counts and shares are approximate.", "A shell's centre is the mean energy of the middle 80% of its filled states, over all its element's atoms, and its marks are the means around their 10% and 90% points. Its count includes its share of the bonds, so a formally empty shell has one too.", "Energies are from the Fermi level, and states are counted down to −12 eV, or −17 for Ti 3d and V 3d. A shell may have gaps between its marks, so its centre is a mean and needn't be a level. Weight in a distant band can pull a mark far out, and the centre too.", "Densities of states are of both spins, and are converged to about 5%, except beside narrow peaks and in dips. Those at the Fermi level are averaged over about 0.1 eV, so beside a steep edge they take in its tail.", "The rest of the states lies in shells that aren't named, such as most elements' outer s, or in no orbital, as between the atoms. Most metals' empty p shells aren't projected on, so their neighbours' counts and shares take in part of that weight.", "These states are calculated without spin–orbit coupling, which would split Pt 5d."], "caution": "The crystal's structure or ground state is in some doubt; see the notes after the results.", "values": {"filled_shells": {"Ti 3d": {"electrons_per_atom": 3.0, "centre_eV": -1.7, "lower_mark_eV": -4.7, "upper_mark_eV": -0.4}, "V 3d": {"electrons_per_atom": 3.9, "centre_eV": -1.47, "lower_mark_eV": -4.4, "upper_mark_eV": -0.4}, "Pt 5d": {"electrons_per_atom": 8.8, "centre_eV": -4.44, "lower_mark_eV": -5.0, "upper_mark_eV": -2.9}}, "states_at_the_fermi_level_per_eV_per_atom": 0.68, "mean_states_per_eV_per_atom_in_ranges_from_the_fermi_level": {"−1.5 to 0 eV": 1.4, "−0.3 to 0 eV": 0.83, "0 to 0.3 eV": 0.58, "0 to 1.5 eV": 1.04}, "shares_at_the_fermi_level_percent": {"V 3d": 50, "Ti 3d": 32, "Pt 5d": 7, "the rest": 11}, "states_at_the_fermi_level_per_eV_per_atom_of_its_element": {"Ti 3d": 0.58, "V 3d": 0.9, "Pt 5d": 0.2}}, "structure": {"cell": {"a": 6.936, "c": 8.501}, "sites": [["Ti", "9d", 0.2516, 0, 0], ["V", "9e", 0.752, 0, 0.5], ["Pt", "6c", 0, 0, 0.25]], "relaxed_in": "r²SCAN", "starting_structure": "a calculated one from the Open Quantum Materials Database"}, "ground_state": {"method": "r²SCAN", "program": "our DFT code", "energy_above_hull_meV_per_atom": 0, "magnetic_order": "antiferromagnetic"}, "notes_on_the_results": {"notes": ["Within 1.5 eV of the Fermi level the density of states, per eV and atom and averaged over about 0.1 eV, is highest (2.01) at −1.30 eV. It stays above half of that from −1.58 to −0.48 eV, which reaches beyond those 1.5 eV. Within 1.5 eV of the Fermi level it is lowest (0.55) at +0.10 eV.", "The remaining notes are on the crystal's structure and ground state.", "Only some starts reach its moments, and DFT often gives such a metal moments that the real one lacks, so this one's may not be real.", "In its magnetic order, a distortion strains the crystal by up to 0.4%, which is averaged out in the structure that is given."]}, "run_times": {"this_property": ["Our DFT code, r²SCAN single point with density of states (16 atoms, 175 k-points, 1,400-point k-mesh for the density of states, spin-polarised): 7.0 min on 16 vCPUs (AMD EPYC)."]}}